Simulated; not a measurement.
{"formula": "CsTl3U2Te6", "space_group": "C2/m", "property": "magnetic ground state among collinear orders", "method": {"name": "r²SCAN+rVV10", "program": "dft", "known_error": "On compounds of Ce, Yb and the actinides in our tests, it told rightly whether a magnet has a net moment or is an antiferromagnet in 29 of 41, and gave moments to 30 of 43 that have no magnetic order. Its competing phases and elements may have used any of our builds. Put on one zero, their energies agreed within 0.13 meV per atom in nine of ten, but about one magnetic run in fifty ended in another state."}, "notes": ["The moments are spins alone, and a site's is that within a sphere whose radius is about 0.4 of its atom's shortest bond.", "A label such as Te2 counts that element's sites, in the structure's order.", "The values with spin–orbit coupling rest on a further run, with no atom moved and the spins started along c. All the others leave it out. A small change in an actinide's spin doesn't show that the coupling matters little.", "A partly filled 5f shell has several states in r²SCAN, and a calculation can end in one that is up to 0.1 eV per atom above the lowest, with another gap and another ranking of the magnetic orders.", "The moments on uranium are the spins alone, without the orbital moment, which opposes the spin and is usually as large or larger. The real moments on uranium, and their order, may be quite different, or they may vanish.", "The fillings of the 5f orbitals in these states weren't compared, so some of the difference between them may not be a coupling of the spins.", "With spin–orbit coupling a gap in r²SCAN+rVV10 is usually too narrow, so it needn't be nearer the real one than the gap without."], "caution": "Some of these results are doubtful; see the notes after them.", "values": {"magnetic_order": "antiferromagnetic", "kind_of_order_is_decided_in_this_method": true, "net_moment_μB_per_formula_unit": 0.0, "site_moments_μB": {"U": [2.2, -2.2], "Te2": [0.05, -0.05], "Te3": [0.08, -0.08]}, "with_spin_orbit": {"sizes_of_spin_moments_μB": {"U": 2.04}}, "without_it_on_the_same_k_points": {"sizes_of_spin_moments_μB": {"U": 2.2}}, "list_of_orders": [{"order": "the ground state's order (spins opposed in none of the U–U pairs at 4.53 Å, all at 4.56 Å, all at 8.17 Å and all at 8.50 Å)", "energy_meV_per_magnetic_atom": -56}, {"order": "spins opposed in none of the U–U pairs at 4.53 Å, all at 4.56 Å, none at 8.17 Å and all at 8.50 Å", "energy_meV_per_magnetic_atom": -56}, {"order": "spins opposed in all of the U–U pairs at 4.53 Å, half at 4.56 Å, half at 8.17 Å and none at 8.50 Å", "energy_meV_per_magnetic_atom": -52}, {"order": "spins opposed in none of the U–U pairs at 4.53 Å, all at 4.56 Å, all at 8.17 Å and none at 8.50 Å", "energy_meV_per_magnetic_atom": -52}, {"order": "parallel spins", "energy_meV_per_magnetic_atom": 0}]}, "structure": {"cell": {"a": 20.718, "b": 4.582, "c": 9.766, "beta": 99.81}, "sites": [["Cs", "2a", 0, 0, 0], ["Tl", "2c", 0, 0, 0.5], ["Tl", "4i", 0.3427, 0, 0.1611], ["U", "4i", 0.3228, 0, 0.6595], ["Te", "4i", 0.1718, 0, 0.568], ["Te", "4i", 0.1863, 0, 0.1296], ["Te", "4i", 0.4641, 0, 0.7103]], "relaxed_in": "r²SCAN+rVV10", "starting_structure": "a calculated one from the Alexandria database"}, "ground_state": {"method": "r²SCAN+rVV10", "program": "dft", "energy_above_hull_meV_per_atom": 57}, "notes_on_the_results": {"notes": ["By their coarse meshes of k-points, the list's energies can be several meV off.", "Spins are opposed in all of the U–U pairs at 4.57 Å and in none at 4.58 Å. The spins form alternating (001) layers, 3.1 to 6.6 Å apart.", "This is the lowest state found from 11 collinear starts. The list's distances and energies, per U, are from rougher runs with fewer k-points, on the structure relaxed from parallel spins. With the two compared states relaxed and with the full k-points, this state lies 58 meV per U below parallel spins. The list leaves out further states, from −52 up.", "In r²SCAN+rVV10, a gap as narrow as this crystal's is often half the real one, or less."]}}